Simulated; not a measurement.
{"formula": "K2Sb2TeSe3", "space_group": "P1", "property": "orbital make-up of the electronic states", "method": {"name": "r²SCAN+rVV10, with Löwdin's projections of the states", "program": "our DFT code", "known_error": "In our tests on 61 crystals, our DFT code and VASP agreed within 0.05 eV on a centre and 1 point on a share nine times in ten, but another choice of orbitals often changes a share by 10 to 60% of itself, and typically moves a centre by 0.1 eV, or by 0.3 for an early metal's d and 0.7 for a metal's p."}, "notes": ["Our DFT code projects the states on free atoms' orbitals, made orthogonal by Löwdin's method, and our own script averages over energy, so counts and shares are approximate.", "A shell's centre is the mean energy of the middle 80% of its filled states, over all its element's atoms, and its marks are the means around their 10% and 90% points. Its count includes its share of the bonds, so a formally empty shell has one too.", "Energies are from the valence-band top, and states are counted down to −17 eV. A shell may have gaps between its marks, so its centre is a mean and needn't be a level. Weight in a distant band can pull a mark far out, and the centre too.", "The shares of the highest filled and the lowest empty state are means over any states that are degenerate with them. Those within 0.3 eV can differ, since a flatter band nearby can outweigh that state.", "The rest of the states lies in shells that aren't named, such as most elements' outer s, or in no orbital, as between the atoms. Most metals' empty p shells aren't projected on, so their neighbours' counts and shares take in part of that weight.", "These states are calculated without spin–orbit coupling, which would split Sb 5p, Se 4p and Te 5p.", "The remaining notes are on the crystal's structure and ground state.", "The gap in r²SCAN+rVV10 is typically 20 to 30% too narrow, by our tests."], "values": {"filled_shells": {"K 3p": {"electrons_per_atom": 6.0, "centre_eV": -13.36, "lower_mark_eV": -13.5, "upper_mark_eV": -13.1}, "Sb 5s": {"electrons_per_atom": 1.8, "centre_eV": -8.4, "lower_mark_eV": -12.7, "upper_mark_eV": -2.4}, "Sb 5p": {"electrons_per_atom": 2.6, "centre_eV": null, "lower_mark_eV": null, "upper_mark_eV": -1.3}, "Te 5s": {"electrons_per_atom": 1.8, "centre_eV": -10.21, "lower_mark_eV": -11.0, "upper_mark_eV": -6.9}, "Te 5p": {"electrons_per_atom": 4.6, "centre_eV": -1.53, "lower_mark_eV": -4.3, "upper_mark_eV": -0.3}, "Se 4p": {"electrons_per_atom": 4.7, "centre_eV": -1.9, "lower_mark_eV": -4.5, "upper_mark_eV": -0.5}}, "shares_within_0.3_eV_of_the_valence_band_top_percent": {"Se 4p": 49, "Te 5p": 29, "Sb 5s": 10, "Sb 5p": 9, "the rest": 3}, "shares_within_0.3_eV_of_the_conduction_band_bottom_percent": {"Sb 5p": 52, "Se 4p": 18, "Te 5p": 14, "Sb 5s": 6, "Te 5s": 2, "the rest": 9}, "shares_of_the_highest_filled_state_percent": {"Se 4p": 46, "Te 5p": 26, "Sb 5s": 17, "Sb 5p": 8, "the rest": 3}, "shares_of_the_lowest_empty_state_percent": {"Sb 5p": 52, "Te 5p": 16, "Se 4p": 15, "Sb 5s": 6, "Te 5s": 3, "the rest": 9}}, "structure": {"cell": {"a": 6.496, "b": 6.709, "c": 7.331, "alpha": 113.27, "beta": 108.16, "gamma": 93.73}, "sites": [["K", "1a", 0, 0, 0], ["K", "1a", 0.3014, 0.7066, 0.4965], ["Sb", "1a", 0.5766, 0.4582, 0.0351], ["Sb", "1a", 0.7418, 0.272, 0.5069], ["Te", "1a", 0.3274, 0.2303, 0.5499], ["Se", "1a", 0.5228, 0.0788, 0.0461], ["Se", "1a", 0.7992, 0.6493, 0.4971], ["Se", "1a", 0.9461, 0.4856, 0.9753]], "relaxed_in": "r²SCAN+rVV10", "starting_structure": "a calculated one from the Open Quantum Materials Database"}, "ground_state": {"method": "r²SCAN+rVV10", "program": "our DFT code", "energy_above_hull_meV_per_atom": 18, "magnetic_order": "none"}, "notes_on_the_results": {"notes": ["Part of Sb 5p lies far down, among the s bands, which pull its lower mark down to −9.3 eV, and can pull its centre too, which comes out at −3.33 eV, so neither is given as a value.", "The highest energy at which K 3p holds most of the states is −12.94 eV, with no empty range between that and the next filled states."]}, "run_times": {"this_property": ["Our DFT code, r²SCAN+rVV10 single point with density of states (8 atoms, 4×4×4 k-mesh, 9×9×9 k-mesh for the density of states): 40 s on 16 vCPUs (AMD EPYC)."]}}